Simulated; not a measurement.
{"formula": "Rb2Np(PO4)2", "space_group": "P-3", "property": "relaxed structure and formation energy", "method": {"name": "r²SCAN+U (U = 1 eV on Np)", "program": "dft", "known_error": "On 18 oxides and halides of Np and Pu in our tests, each left out of the fit of its elements' energies, it missed measured formation enthalpies by 0.04 eV per atom on average, but, partly against estimated enthalpies, it put some halides 0.05 to 0.27 too low."}, "notes": ["A learned potential took the relaxation's first steps, and DFT finished it. No distortion of lower symmetry was looked for, except any that an order of spins or orbitals brings, so the crystal may be unstable against one.", "The values with spin–orbit coupling rest on a further run, with no atom moved and the spins started along c. All the others leave it out.", "The hull is built from a list of measured and predicted phases of these elements, in the same method. Most of those were relaxed by a learned potential and then loosely by DFT, which in a few left the potential's cell as it was.", "The energies of the metals with a U, and of O₂, F₂ and Cl₂, each have a shift that is fitted to measured formation enthalpies.", "A label such as O1 counts that element's sites, in the structure's order.", "The formation energy is relative to bcc Rb, Np's fitted energy, black P (measured enthalpies usually start from red P or else from white P, which lies higher) and O₂'s fitted energy.", "Our list of phases has no other structure of this formula, so none was compared.", "The moments on neptunium are the spins alone, without the orbital moment, which opposes the spin and is usually as large or larger. The real moments on neptunium, and their order, may be quite different, or they may vanish.", "Neptunium has no stable isotope, so this crystal is radioactive.", "The formation energy isn't corrected for spin–orbit coupling.", "In our tests on NpO₂ and PuO₂, the gap in r²SCAN+U was 0.9 to 1.4 eV too narrow (against the measured gaps in McCleskey et al., J. Appl. Phys. 113, 013515, 2013).", "r²SCAN+U can choose the wrong magnetic order, or give one to a crystal that really has none."], "caution": "Some of these results are doubtful; see the notes after them.", "structure": {"cell": {"a": 5.332, "c": 9.593}, "sites": [["Rb", "2d", "1/3", "2/3", 0.3544], ["Np", "1a", 0, 0, 0], ["P", "2d", "1/3", "2/3", 0.8043], ["O", "2d", "1/3", "2/3", 0.6466], ["O", "6g", 0.0871, 0.3735, 0.8607]], "relaxed_in": "r²SCAN+U (U = 1 eV on Np)", "before_relaxation": {"source": "a guess, made by putting other elements into another crystal's structure, and relaxing or resizing it with learned potentials", "space_group": "P-3", "cell": {"a": 5.375, "c": 9.475}, "sites": [["Rb", "2d", "1/3", "2/3", 0.3512], ["Np", "1a", 0, 0, 0], ["P", "2d", "1/3", "2/3", 0.8035], ["O", "2d", "1/3", "2/3", 0.6442], ["O", "6g", 0.0969, 0.3728, 0.8603]]}}, "values": {"formation_energy_eV_per_atom": -2.847, "energy_above_hull_meV_per_atom": 0, "band_gap_eV": 2.63, "gap_is_direct": false, "least_direct_gap_eV": 2.66, "density_g_per_cm3": 4.2, "volume_Å3_per_atom": 18.17, "magnetic_order": "ferromagnetic", "kind_of_order_is_decided_in_this_method": false, "net_moment_μB_per_formula_unit": 3.0, "band_gap_with_spin_orbit_eV": 2.55, "dimensions_of_bonding": 3, "is_polar": false, "nearest_neighbours_Å": {"P–O": 1.51, "Np–O": 2.25, "Rb–O": 2.8}, "neighbours": {"Rb": "7 O (1 at 2.80, 3 at 2.97 and 3 at 3.08 Å)", "Np": "6 O at 2.25 Å [NpO₆ octahedron]", "P": "4 O (1 at 1.51 and 3 at 1.55 Å)", "O1": "1 P at 1.51 Å and 4 Rb (1 at 2.80 and 3 at 3.08 Å)", "O2": "1 P at 1.55 Å, 1 Np at 2.25 Å and 1 Rb at 2.97 Å"}, "shortest_distances_of_other_pairs_Å": {"Rb–P": 3.43}, "lowest_mixture_of_other_formulas": [{"formula": "RbPO3", "space_group": "P2_1/c", "share_of_atoms": 0.769, "formation_energy_eV_per_atom": -2.535, "structure_is_from": "the Materials Project"}, {"formula": "NpO2", "space_group": "Fm-3m", "share_of_atoms": 0.231, "formation_energy_eV_per_atom": -3.662, "structure_is_from": "the Materials Project"}], "energy_above_that_mixture_meV_per_atom": -51}, "notes_on_the_results": {"notes": ["The lowest orders that were compared lie within 1 meV per magnetic atom of each other, so in this method the crystal would order only below about 10 K, if at all, unless other pairs of spins couple more strongly.", "Through its 6 O, Np shares corners with 6 P. Through its 4 O, P shares corners with 3 Np. That count leaves out Rb.", "The relaxed crystal is itself among the listed phases, one built by analogy with a form of Rb₂ZrP₂O₈.", "The magnetic order is undecided, since the lowest states are too close to rank with confidence.", "Occupations of the f shells' natural orbitals, out of 1 for each spin, with U = 1 eV on Np: Np, majority 1.00 × 3, 0.13, 0.11 × 2, 0.00 and minority 0.10, 0.09 × 2, 0.03 × 2, 0.02, 0.00. These 5f orbitals are found without spin–orbit coupling, which would mix them, so the real states are combinations of them.", "The electrons with a U may settle in several states, and this is the lowest that a search found in this cell.", "The band gap is indirect, from L to A. Both edges of the gap belong to the majority spin. The least direct gap within one spin lies at L."]}, "run_times": {"relaxation_and_ground_state": ["The learned potential PET-OMat, first guess at the structure, which DFT may not use (13 atoms): 9 s on 4 vCPUs (AMD EPYC).", "r²SCAN+U single point, 10 runs: from 9 s (13 atoms, 32 k-points, spin-polarised, light settings) to 2.9 min (13 atoms, 48 k-points, spin-polarised) on 4 vCPUs, summing to 12 min.", "r²SCAN+U single point, 4 runs (spin-polarised): from 12 s (26 atoms, 16 k-points, light settings) to 21 s (26 atoms, 98 k-points) on 16 vCPUs (AMD EPYC), summing to 57 s.", "r²SCAN+U search for the lowest filling of the orbitals, 2 runs (13 atoms, 12 k-points, spin-polarised, light settings): 8 s to 2.6 min each on 4 vCPUs.", "r²SCAN+U relaxation (13 atoms, 48 k-points, spin-polarised, 9 steps): 56 s on 16 vCPUs (AMD EPYC).", "r²SCAN+U single point with band energies, 2 runs (13 atoms, 196 k-points, spin-polarised): 20 s (bands at 27 k-points) and 37 s (bands at 54 k-points) on 16 vCPUs.", "r²SCAN+U single point with band energies (13 atoms, 32 k-points, bands at 12 k-points, spin-polarised): 29 s on 4 vCPUs (AMD EPYC).", "r²SCAN+U+SOC single point with band energies (13 atoms, 32 k-points, bands at 12 k-points): 31 s on 16 vCPUs (AMD EPYC).", "Together these used 1.9 vCPU-hours."]}}